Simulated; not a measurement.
{"formula": "FeTi4(PO4)6", "space_group": "P-1", "property": "Raman spectrum", "method": {"name": "harmonic modes at Γ, from force constants by displacements in r²SCAN+U", "program": "The DFT code, with our own scripts for the modes and their symmetries", "known_error": "In our tests on 11 magnets with a gap, ten of them with a U, half of 62 measured Raman lines were met within 1.2%, and nine in ten within 3.8%."}, "notes": ["Only a few kinds of bond are examined in naming a mode's motion, so it may also stretch others.", "Scattering by magnons is left out.", "The remaining notes are on the crystal's structure and ground state.", "The crystal's structure is within 0.1 Å of space group R-3.", "In our tests on oxides, the gap in r²SCAN with a U missed measured ones by 0.5 eV on average, and was about as often too wide as too narrow.", "r²SCAN+U can choose the wrong magnetic order, or give one to a crystal that really has none.", "With a U, an order of the d orbitals can distort a crystal far more than it really does."], "caution": "The crystal's structure or ground state is in some doubt; see the notes after the results.", "values": {"lines_allowed_by_symmetry": 51, "strongest_line_cm-1": null, "strongest_line_percent_of_area": null, "strongest_line_efficiency_1e-9_per_cm_per_sr": null, "total_efficiency_1e-9_per_cm_per_sr": null, "lines": [{"frequency_cm-1": 82, "symmetry": "Ag", "kinetic_energy_and_motion": "O 96%; turns PO₄ groups"}, {"frequency_cm-1": 86, "symmetry": "Ag", "kinetic_energy_and_motion": "O 90%; turns PO₄ groups"}, {"frequency_cm-1": 86, "symmetry": "Ag", "kinetic_energy_and_motion": "O 92%; turns PO₄ groups"}, {"frequency_cm-1": 145, "symmetry": "Ag", "kinetic_energy_and_motion": "O 70%, P 16%"}, {"frequency_cm-1": 149, "symmetry": "Ag", "kinetic_energy_and_motion": "O 68%, P 16%, Ti 15%"}, {"frequency_cm-1": 153, "symmetry": "Ag", "kinetic_energy_and_motion": "O 48%, Ti 32%, P 20%"}, {"frequency_cm-1": 177, "symmetry": "Ag", "kinetic_energy_and_motion": "O 55%, Ti 27%, P 17%"}, {"frequency_cm-1": 179, "symmetry": "Ag", "kinetic_energy_and_motion": "O 58%, Ti 25%, P 18%"}, {"frequency_cm-1": 188, "symmetry": "Ag", "kinetic_energy_and_motion": "O 58%, Ti 23%, P 19%"}, {"frequency_cm-1": 200, "symmetry": "Ag", "kinetic_energy_and_motion": "O 69%, P 17%"}, {"frequency_cm-1": 208, "symmetry": "Ag", "kinetic_energy_and_motion": "O 60%, Ti 23%, P 17%"}, {"frequency_cm-1": 209, "symmetry": "Ag", "kinetic_energy_and_motion": "O 56%, Ti 25%, P 19%"}, {"frequency_cm-1": 243, "symmetry": "Ag", "kinetic_energy_and_motion": "O 83%; turns PO₄ groups"}, {"frequency_cm-1": 251, "symmetry": "Ag", "kinetic_energy_and_motion": "O 84%; turns PO₄ groups"}, {"frequency_cm-1": 260, "symmetry": "Ag", "kinetic_energy_and_motion": "O 77%"}, {"frequency_cm-1": 268, "symmetry": "Ag", "kinetic_energy_and_motion": "O 84%"}, {"frequency_cm-1": 273, "symmetry": "Ag", "kinetic_energy_and_motion": "O 84%"}, {"frequency_cm-1": 289, "symmetry": "Ag", "kinetic_energy_and_motion": "O 52%, Ti 43%"}, {"frequency_cm-1": 312, "symmetry": "Ag", "kinetic_energy_and_motion": "O 59%, Ti 38%"}, {"frequency_cm-1": 341, "symmetry": "Ag", "kinetic_energy_and_motion": "O 67%, Ti 29%"}, {"frequency_cm-1": 352, "symmetry": "Ag", "kinetic_energy_and_motion": "O 63%, Ti 31%"}, {"frequency_cm-1": 364, "symmetry": "Ag", "kinetic_energy_and_motion": "O 63%, Ti 33%"}, {"frequency_cm-1": 367, "symmetry": "Ag", "kinetic_energy_and_motion": "O 65%, Ti 31%"}, {"frequency_cm-1": 377, "symmetry": "Ag", "kinetic_energy_and_motion": "O 82%, P 17%"}, {"frequency_cm-1": 436, "symmetry": "Ag", "kinetic_energy_and_motion": "O 72%, Ti 26%; bends PO₄ groups"}, {"frequency_cm-1": 438, "symmetry": "Ag", "kinetic_energy_and_motion": "O 77%, Ti 20%; bends PO₄ groups"}, {"frequency_cm-1": 441, "symmetry": "Ag", "kinetic_energy_and_motion": "O 91%; bends PO₄ groups"}, {"frequency_cm-1": 445, "symmetry": "Ag", "kinetic_energy_and_motion": "O 96%; bends PO₄ groups"}, {"frequency_cm-1": 446, "symmetry": "Ag", "kinetic_energy_and_motion": "O 95%; bends PO₄ groups"}, {"frequency_cm-1": 450, "symmetry": "Ag", "kinetic_energy_and_motion": "O 91%; bends PO₄ groups"}, {"frequency_cm-1": 531, "symmetry": "Ag", "kinetic_energy_and_motion": "O 60%, P 39%; bends PO₄ groups"}, {"frequency_cm-1": 535, "symmetry": "Ag", "kinetic_energy_and_motion": "O 61%, P 38%; bends PO₄ groups"}, {"frequency_cm-1": 555, "symmetry": "Ag", "kinetic_energy_and_motion": "O 60%, P 39%; bends PO₄ groups"}, {"frequency_cm-1": 593, "symmetry": "Ag", "kinetic_energy_and_motion": "O 61%, P 27%; bends PO₄ groups"}, {"frequency_cm-1": 596, "symmetry": "Ag", "kinetic_energy_and_motion": "O 60%, P 27%; bends PO₄ groups"}, {"frequency_cm-1": 601, "symmetry": "Ag", "kinetic_energy_and_motion": "O 54%, P 28%, Ti 17%; bends PO₄ groups"}, {"frequency_cm-1": 643, "symmetry": "Ag", "kinetic_energy_and_motion": "O 60%, P 30%; bends PO₄ groups"}, {"frequency_cm-1": 647, "symmetry": "Ag", "kinetic_energy_and_motion": "O 61%, P 29%; bends PO₄ groups"}, {"frequency_cm-1": 687, "symmetry": "Ag", "kinetic_energy_and_motion": "O 66%, P 22%; bends PO₄ groups"}, {"frequency_cm-1": 938, "symmetry": "Ag", "kinetic_energy_and_motion": "O 64%, P 36%; stretches P–O antisymmetrically"}, {"frequency_cm-1": 947, "symmetry": "Ag", "kinetic_energy_and_motion": "O 64%, P 36%; stretches P–O antisymmetrically"}, {"frequency_cm-1": 968, "symmetry": "Ag", "kinetic_energy_and_motion": "O 63%, P 36%; stretches P–O antisymmetrically"}, {"frequency_cm-1": 973, "symmetry": "Ag", "kinetic_energy_and_motion": "O 63%, P 36%; stretches P–O antisymmetrically"}, {"frequency_cm-1": 1003, "symmetry": "Ag", "kinetic_energy_and_motion": "O 64%, P 35%; stretches P–O antisymmetrically"}, {"frequency_cm-1": 1050, "symmetry": "Ag", "kinetic_energy_and_motion": "O 74%, P 24%; stretches P–O"}, {"frequency_cm-1": 1051, "symmetry": "Ag", "kinetic_energy_and_motion": "O 74%, P 25%; stretches P–O"}, {"frequency_cm-1": 1072, "symmetry": "Ag", "kinetic_energy_and_motion": "O 61%, P 38%; stretches P–O antisymmetrically"}, {"frequency_cm-1": 1079, "symmetry": "Ag", "kinetic_energy_and_motion": "O 95%; stretches P–O"}, {"frequency_cm-1": 1088, "symmetry": "Ag", "kinetic_energy_and_motion": "O 81%, P 18%; stretches P–O"}, {"frequency_cm-1": 1089, "symmetry": "Ag", "kinetic_energy_and_motion": "O 81%, P 17%; stretches P–O"}, {"frequency_cm-1": 1218, "symmetry": "Ag", "kinetic_energy_and_motion": "O 69%, P 31%; stretches P–O antisymmetrically"}], "optical_modes_by_where_symmetry_allows_them": {"Raman": "51Ag", "infrared": "51Au"}}, "structure": {"cell": {"a": 8.478, "b": 8.512, "c": 8.514, "alpha": 60.6, "beta": 60.71, "gamma": 60.7}, "sites": [["Fe", "1a", 0, 0, 0], ["Ti", "2i", 0.1448, 0.146, 0.1466], ["Ti", "2i", 0.3673, 0.3676, 0.3679], ["P", "2i", 0.0315, 0.7528, 0.4555], ["P", "2i", 0.2469, 0.5437, 0.9687], ["P", "2i", 0.4547, 0.0302, 0.7532], ["O", "2i", 0.0109, 0.1837, 0.3823], ["O", "2i", 0.0508, 0.9202, 0.2642], ["O", "2i", 0.0824, 0.7373, 0.9459], ["O", "2i", 0.1325, 0.301, 0.506], ["O", "2i", 0.1821, 0.383, 0.0091], ["O", "2i", 0.2219, 0.591, 0.4419], ["O", "2i", 0.2604, 0.0499, 0.9186], ["O", "2i", 0.2994, 0.5036, 0.1338], ["O", "2i", 0.3844, 0.0118, 0.1806], ["O", "2i", 0.4104, 0.5562, 0.7797], ["O", "2i", 0.4422, 0.2204, 0.5913], ["O", "2i", 0.4948, 0.867, 0.6986]], "relaxed_in": "r²SCAN+U (U = 2.5 eV on Fe and 1.4 eV on Ti)", "starting_structure": "a calculated one from the Materials Project"}, "ground_state": {"method": "r²SCAN+U", "program": "dft", "energy_above_hull_meV_per_atom": 0, "magnetic_order": "ferromagnetic", "kind_of_order_is_decided_in_this_method": false}, "notes_on_the_results": {"notes": ["The lines' areas aren't calculated. The DFT code gives a magnet's only in a GGA, and in PBEsol without a U this one has no gap, or almost none.", "A separate calculation of its harmonic spectrum, by frozen waves, found no imaginary mode at its own wavevectors.", "The remaining notes are on the crystal's structure and ground state.", "The crystal's relaxation began in space group R-3 with 35 atoms in the primitive cell, and didn't keep that symmetry.", "The magnetic order is undecided, since the lowest states are too close to rank with confidence. The spins lie 8.5 Å or more apart and hardly couple, so they would be paramagnetic at all but the lowest temperatures."]}, "run_times": {"this_property": ["r²SCAN+U finite-difference Γ-point phonons with their ground state (35 atoms, 60 k-points, spin-polarised): 4.3 h on 16 vCPUs (AMD EPYC).", "PBEsol single point (35 atoms, 3×3×3 k-mesh, spin-polarised): 24 s on 16 vCPUs (AMD EPYC).", "Together these used 70 vCPU-hours."]}}